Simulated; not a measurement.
{"formula": "BaLaAu4", "space_group": "P6/mmm", "property": "relaxed structure and formation energy", "method": {"name": "r²SCAN", "program": "dft", "known_error": "On alloys and other crystals with few anions or none in our tests, it missed measured formation enthalpies by 0.05 eV per atom and volumes by 1.5% on average. Its competing phases and elements may have used any of our builds. Put on one zero, their energies agreed within 0.13 meV per atom in nine of ten, but about one magnetic run in fifty ended in another state."}, "notes": ["A learned potential took the relaxation's first steps, and DFT finished it. No distortion of lower symmetry was looked for, except any that an order of spins or orbitals brings, so the crystal may be unstable against one.", "The values with spin–orbit coupling rest on a further run, with no atom moved. All the others leave it out.", "The hull is built from a list of measured and predicted phases of these elements, in the same method. Most of those were relaxed by a learned potential and then loosely by DFT, which in a few left the potential's cell as it was.", "In our tests the cohesive energies of 22 transition metals missed by 0.4 eV per atom on average, and a compound carries its elements' errors in proportion.", "The states at the Fermi level are averaged over about 0.1 eV.", "The formation energy is relative to bcc Ba, double hcp La and fcc Au.", "Our list of phases has no other structure of this formula, so none was compared."], "structure": {"cell": {"a": 4.804, "c": 7.967}, "sites": [["Ba", "1a", 0, 0, 0], ["La", "1b", 0, 0, 0.5], ["Au", "4h", "1/3", "2/3", 0.286]], "relaxed_in": "r²SCAN", "before_relaxation": {"source": "a guess, made by putting other elements into another crystal's structure, and relaxing or resizing it with learned potentials", "space_group": "P6/mmm", "cell": {"a": 4.804, "c": 7.891}, "sites": [["Ba", "1a", 0, 0, 0], ["La", "1b", 0, 0, 0.5], ["Au", "4h", "1/3", "2/3", 0.2872]]}}, "values": {"formation_energy_eV_per_atom": -0.856, "energy_above_hull_meV_per_atom": 0, "cohesive_energy_eV_per_atom": 4.13, "band_gap_eV": 0.0, "states_at_fermi_level_per_eV_per_atom": 0.66, "unenhanced_sommerfeld_coefficient_mJ_per_K2_per_mol_of_atoms": 1.55, "density_g_per_cm3": 11.1, "volume_Å3_per_atom": 26.53, "magnetic_order": "none", "formation_energy_with_spin_orbit_eV_per_atom": -0.855, "band_gap_with_spin_orbit_eV": 0.0, "states_at_fermi_level_with_spin_orbit_per_eV_per_atom": 0.65, "dimensions_of_bonding": 3, "is_polar": false, "nearest_neighbours_Å": {"Au–Au": 2.77, "La–Au": 3.26, "Ba–Au": 3.59}, "neighbours": {"Ba": "12 Au at 3.59 Å and 2 La at 3.98 Å", "La": "12 Au at 3.26 Å and 2 Ba at 3.98 Å", "Au": "4 Au (3 at 2.77 and 1 at 3.41 Å), 3 La at 3.26 Å and 3 Ba at 3.59 Å"}, "lowest_mixture_of_other_formulas": [{"formula": "BaAu2", "space_group": "P6/mmm", "share_of_atoms": 0.5, "formation_energy_eV_per_atom": -0.816, "structure_is_from": "the Materials Project"}, {"formula": "LaAu2", "space_group": "P6/mmm", "share_of_atoms": 0.5, "formation_energy_eV_per_atom": -0.885, "structure_is_by_analogy": true}], "energy_above_that_mixture_meV_per_atom": -5}, "notes_on_the_results": {"notes": ["The relaxed crystal is itself among the listed phases, one built by analogy with a form of BaCaAu₄.", "No lower state came from starting with parallel or opposed spins."]}, "run_times": {"relaxation_and_ground_state": ["The learned potential PET-MAD, first guess at the structure, which DFT may not use (6 atoms): 9 s on 4 vCPUs (AMD EPYC).", "r²SCAN single point, 9 runs: from 10 s (6 atoms, 320 k-points, light settings) to 38 s (12 atoms, 192 k-points, spin-polarised, light settings) on 4 vCPUs (Intel Xeon), summing to 2.3 min.", "r²SCAN single point, 2 runs (12 atoms, spin-polarised, light settings): 7 s (160 k-points) and 32 s (256 k-points) on 16 vCPUs.", "r²SCAN relaxation (6 atoms, 320 k-points, 7 steps): 21 s on 4 vCPUs (Intel Xeon).", "r²SCAN single point with band energies (6 atoms, 320 k-points, bands at 138 k-points): 25 s on 4 vCPUs (Intel Xeon).", "r²SCAN single point with density of states (6 atoms, 144 k-points, 1,152-point k-mesh for the density of states): 26 s on 4 vCPUs (Intel Xeon).", "r²SCAN+SOC single point with density of states (6 atoms, 144 k-points, 1,152-point k-mesh for the density of states): 32 s on 16 vCPUs (Intel Xeon).", "Together these used 34 vCPU-minutes."]}}